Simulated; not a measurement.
{"formula": "NiAlCr4S8", "space_group": "F-43m", "property": "electric field gradients and quadrupole couplings", "method": {"name": "r²SCAN", "program": "our DFT code", "known_error": "In our tests on 74 crystals, none a known magnet or with a U, 83 quadrupole couplings lay typically 10% from the measured ones, but small ones can be far off, and in four salts with nearly degenerate d orbitals Fe's Mössbauer splittings were mostly 1.6 to 3 times too large."}, "notes": ["The gradients are for atoms at rest. Vzz is the tensor's principal value of largest size. A coupling is the size of eQVzz/h, for the isotope's tabulated quadrupole moment Q (Stone, IAEA, INDC(NDS)-0833, 2021). A site's number counts its element's sites in the structure's order.", "The gradient at Ni is less sure than the known error says. In our repeats of gradients over 0.3 × 10²¹ V/m² that passed our other checks, our DFT code's and VASP's sizes differed by over a quarter at 17 of 48 sites of Ni and 12 of 44 of Ir, against 4% of all others.", "The gradients are those of the magnetic state, whose order, uneven filling of the orbitals or slight distortion can give a site a gradient or an asymmetry that the structure's symmetry forbids. Where it makes a site's atoms differ, the largest is given. An NQR line leaves out the hyperfine field of that order, which would split it.", "The remaining notes are on the crystal's structure and ground state.", "r²SCAN's large moments can open a gap in a chalcogenide or pnictide of Fe, Co or Ni that is really a metal, as FeSe is, though a real gap may also be over twice as wide.", "r²SCAN can choose the wrong magnetic order, or give one to a crystal that really has none."], "caution": "The crystal's structure or ground state is in some doubt; see the notes after the results.", "structure": {"cell": {"a": 9.886}, "sites": [["Ni", "4a", 0, 0, 0], ["Al", "4c", 0.25, 0.25, 0.25], ["Cr", "16e", 0.6303, 0.6303, 0.6303], ["S", "16e", 0.3828, 0.3828, 0.3828], ["S", "16e", 0.8699, 0.8699, 0.8699]], "relaxed_in": "r²SCAN", "starting_structure": "a guess, made by putting other elements into another crystal's structure, and relaxing or resizing it with learned potentials"}, "values": {"sites": {"Ni": {"Vzz_1e21_V_per_m2": -15.7, "asymmetry": 0.0, "isotope": "61Ni", "quadrupole_coupling_size_MHz": 61.5, "highest_NQR_line_MHz": 30.7}, "Al": {"Vzz_1e21_V_per_m2": 0.4, "asymmetry": 0.0, "isotope": "27Al", "quadrupole_coupling_size_MHz": 1.43, "highest_NQR_line_MHz": 0.428}, "Cr": {"Vzz_1e21_V_per_m2": -0.58, "asymmetry": 0.24, "isotope": "53Cr", "quadrupole_coupling_size_MHz": 2.1, "highest_NQR_line_MHz": 1.06}, "S1": {"Vzz_1e21_V_per_m2": 4.69, "asymmetry": 0.07, "Vzz_axis": "along ⟨111⟩ (towards a neighbouring Al)", "isotope": "33S", "quadrupole_coupling_size_MHz": 7.88, "highest_NQR_line_MHz": 3.94}, "S2": {"Vzz_1e21_V_per_m2": 1.76, "asymmetry": 0.14, "Vzz_axis": "at 15° to its shortest bond (to Ni)", "isotope": "33S", "quadrupole_coupling_size_MHz": 2.96, "highest_NQR_line_MHz": 1.48}}}, "ground_state": {"method": "r²SCAN", "program": "our DFT code", "energy_above_hull_meV_per_atom": 0, "magnetic_order": "antiferromagnetic"}, "notes_on_the_results": {"notes": ["By Löwdin's projections, S1's p orbital along the axis of Vzz holds 1.50 electrons, and the two across it 1.63 each on average; S2's p orbital along the axis of Vzz holds 1.57 electrons, and the two across it 1.58 each on average. These counts move charge from anions to cations, so they compare only between sites with like neighbours, and to about 0.03 electron. In our tests an imbalance of under 0.2 electron followed the gradient poorly.", "The remaining notes are on the crystal's structure and ground state.", "In its magnetic order, a distortion strains the crystal by up to 1.9% and shifts atoms by up to 0.08 Å, which is averaged out in the structure that is given."]}, "run_times": {"this_property": ["Our DFT code, r²SCAN single point with electric field gradients (28 atoms, 96 k-points, spin-polarised): 30 s on 16 vCPUs (AMD EPYC).", "Our DFT code, r²SCAN single point (28 atoms, 96 k-points, spin-polarised): 29 s on 16 vCPUs (AMD EPYC).", "Together these used 16 vCPU-minutes."]}}